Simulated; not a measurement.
{"formula": "Bi2MnSe4", "space_group": "C2/m", "property": "band gap", "method": {"name": "HSE06, without phonons or spin–orbit coupling, but for the values that name the coupling", "program": "dft", "known_error": "In our tests on 44 magnetic insulators of 3d metals, HSE06 missed the measured gap, mostly an edge of absorption, by 0.7 eV on average, and was usually too wide."}, "notes": ["Whether the gap is direct is judged in the zone of the magnetic cell, which is twice as large as the crystal's primitive cell and folds its bands.", "That is with the moments along c, and is only an estimate, since a magnet's band edges may be other states in the two methods.", "The remaining notes are on the crystal's structure and ground state.", "r²SCAN+rVV10 can choose the wrong magnetic order, or give one to a crystal that really has none."], "caution": "The crystal's structure or ground state is in some doubt; see the notes after the results.", "structure": {"cell": {"a": 13.221, "b": 4.057, "c": 15.274, "beta": 115.54}, "sites": [["Bi", "4i", 0.2201, 0, 0.3714], ["Bi", "4i", 0.3518, 0, 0.1398], ["Mn", "2a", 0, 0, 0], ["Mn", "2c", 0, 0, 0.5], ["Se", "4i", 0.0144, 0, 0.1747], ["Se", "4i", 0.1663, 0, 0.6797], ["Se", "4i", 0.3425, 0, 0.9561], ["Se", "4i", 0.4015, 0, 0.557]], "relaxed_in": "r²SCAN+rVV10", "starting_structure": "a calculated one from the Materials Project"}, "values": {"band_gap_eV": 1.46, "gap_type": "indirect", "least_direct_gap_eV": 1.74, "band_gap_with_spin_orbit_eV": 1.01}, "ground_state": {"method": "r²SCAN+rVV10", "program": "dft", "energy_above_hull_meV_per_atom": 1, "band_gap_eV": 1.0, "band_gap_with_spin_orbit_eV": 0.55, "magnetic_order": "antiferromagnetic"}, "notes_on_the_results": {"notes": ["The gap with spin–orbit coupling is HSE06's, less the 0.45 eV that the coupling takes from the gap in r²SCAN+rVV10 on this structure.", "The remaining notes are on the crystal's structure and ground state.", "The ground state's band edges weren't searched for again with spin–orbit coupling, so its gap with that may be too wide."]}, "run_times": {"this_property": ["HSE06 single point with band energies (28 atoms, 12 k-points, bands at 5 k-points, spin-polarised): 96 s on 32 vCPUs (AMD EPYC).", "PBEsol+U single point (28 atoms, 6 k-points, spin-polarised): 16 s on 4 vCPUs (AMD EPYC).", "HSE06 single point (28 atoms, 12 k-points, spin-polarised): 8.2 min on 32 vCPUs (AMD EPYC).", "Together these used 5.2 vCPU-hours."]}}